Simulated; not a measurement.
{"series": "added H (1/3 for each (1×1) cell), on bare (110) faces of the class: compound semiconductor", "what_changes": "the material, and with it the slab's cell and thickness", "about": "These values are gathered from the members' own records, and the series may have further members that aren't given here. A pair of members is compared in the methods that have both. The methods disagree on it if two put it in opposite orders, each by more than any stated margin, and it's otherwise too close to tell if one is within that margin. Signs are counted likewise. A percentage is null where the mean size is within the margin. Agreement between methods doesn't show that they're right.", "quantities": [{"quantity": "the mean energy of 1/2 H₂(g) → H(surface), in eV", "methods_and_checks": ["r²SCAN+rVV10, on the lowest structures that a search on learned potentials and DFT's relaxations found. A mean or a change counts from the starting surface. RPBE, rev-vdW-DF2 and HSE06 are single points on the r²SCAN+rVV10 structures and lattice, and of those only rev-vdW-DF2 has dispersion. The cell keeps the untreated lattice, so a modified layer can be strained. Energies have no zero-point, thermal or spin–orbit terms, and none is a barrier. Against measurements, r²SCAN+rVV10 overbound atoms on metals by a mean 12% of their bonds (28% for halogens), where RPBE erred by 5%, and its shifts of levels were off by 38%. Both missed our marks. No binding energy was checked on a semiconductor."], "members": [{"member": "bare GaAs(110), at 1.5 per nm²", "note": "The added atoms lie on the surface, and break none of its back bonds.", "r²SCAN+rVV10": -0.09, "RPBE": 0.09, "rev-vdW-DF2": 0.0, "HSE06": -0.06}, {"member": "bare InP(110), at 1.4 per nm²", "note": "Back bonds broken in the cell: 0. Added atoms that lie beneath a neighbour: 0. Atoms other than H, N, O, S and halogens that lie over 1.2 Å from the starting places that they best match: 1 In (up to 1.6 Å).", "r²SCAN+rVV10": -0.15, "RPBE": -0.12, "rev-vdW-DF2": -0.22, "HSE06": -0.15}], "agreement": {"margin": 0.03, "all methods": {"on_each_member's_sign": {"agree": 1, "disagree": 1}, "on_each_pair's_order": {"agree": 1, "disagree": 0}}, "RPBE against r²SCAN+rVV10": {"on_each_member's_sign": {"agree": 1, "disagree": 1}, "on_each_pair's_order": {"agree": 1, "disagree": 0}, "mean_difference": 0.105, "mean_absolute_difference_as_percent_of_the_mean_size": 87.5, "mean_absolute_difference_in_changes_between_members_as_percent_of_their_mean_size": 250.0}, "rev-vdW-DF2 against r²SCAN+rVV10": {"on_each_member's_sign": {"agree": 1, "disagree": 0, "too_close_to_tell": 1}, "on_each_pair's_order": {"agree": 1, "disagree": 0}, "mean_difference": 0.01, "mean_absolute_difference_as_percent_of_the_mean_size": 66.7, "mean_absolute_difference_in_changes_between_members_as_percent_of_their_mean_size": 266.7}, "HSE06 against r²SCAN+rVV10": {"on_each_member's_sign": {"agree": 2, "disagree": 0}, "on_each_pair's_order": {"agree": 1, "disagree": 0}, "mean_difference": 0.015, "mean_absolute_difference_as_percent_of_the_mean_size": 12.5, "mean_absolute_difference_in_changes_between_members_as_percent_of_their_mean_size": 50.0}}}, {"quantity": "the rise of the vacuum level over the slab's inside, in eV", "methods_and_checks": [{"for": ["bare GaAs(110), at 1.5 per nm²"], "about": "r²SCAN+rVV10, on the lowest structures that a search on learned potentials and DFT's relaxations found. A mean or a change counts from the starting surface. RPBE, rev-vdW-DF2 and HSE06 are single points on the r²SCAN+rVV10 structures and lattice, and of those only rev-vdW-DF2 has dispersion. The cell keeps the untreated lattice, so a modified layer can be strained. Energies have no zero-point, thermal or spin–orbit terms, and none is a barrier. Against measurements, r²SCAN+rVV10 overbound atoms on metals by a mean 12% of their bonds (28% for halogens), where RPBE erred by 5%, and its shifts of levels were off by 38%. Both missed our marks. No binding energy was checked on a semiconductor."}, {"for": ["bare InP(110), at 1.4 per nm²"], "about": "r²SCAN+rVV10, on the lowest structures that a search on learned potentials and DFT's relaxations found. A mean or a change counts from the starting surface. RPBE, rev-vdW-DF2 and HSE06 are single points on the r²SCAN+rVV10 structures and lattice, and of those only rev-vdW-DF2 has dispersion. The cell keeps the untreated lattice, so a modified layer can be strained. Energies have no zero-point, thermal or spin–orbit terms, and none is a barrier. Against measurements, r²SCAN+rVV10 overbound atoms on metals by a mean 12% of their bonds (28% for halogens), where RPBE erred by 5%, and its shifts of levels were off by 38%. Both missed our marks. No binding energy was checked on a semiconductor. A rebuilt layer's shift of levels depends on the structure that its search ended in, which all the methods share. In 76 such layers a second search moved it by a mean 22% (0.24 eV) in r²SCAN+rVV10, and by up to 2 eV, with a change of sign. It moved 78 plain overlayers' shifts by a mean 4%, and seven of those by 0.05 to 0.5 eV."}], "members": [{"member": "bare GaAs(110), at 1.5 per nm²", "r²SCAN+rVV10": -0.04, "RPBE": -0.02, "rev-vdW-DF2": -0.02, "HSE06": -0.03}, {"member": "bare InP(110), at 1.4 per nm²", "r²SCAN+rVV10": -0.26, "RPBE": -0.27, "rev-vdW-DF2": -0.27, "HSE06": -0.26}], "agreement": {"margin": 0.03, "all methods": {"on_each_member's_sign": {"agree": 1, "disagree": 0, "too_close_to_tell": 1}, "on_each_pair's_order": {"agree": 1, "disagree": 0}}, "RPBE against r²SCAN+rVV10": {"on_each_member's_sign": {"agree": 1, "disagree": 0, "too_close_to_tell": 1}, "on_each_pair's_order": {"agree": 1, "disagree": 0}, "mean_difference": 0.005, "mean_absolute_difference_as_percent_of_the_mean_size": 10.0, "mean_absolute_difference_in_changes_between_members_as_percent_of_their_mean_size": 13.6}, "rev-vdW-DF2 against r²SCAN+rVV10": {"on_each_member's_sign": {"agree": 1, "disagree": 0, "too_close_to_tell": 1}, "on_each_pair's_order": {"agree": 1, "disagree": 0}, "mean_difference": 0.005, "mean_absolute_difference_as_percent_of_the_mean_size": 10.0, "mean_absolute_difference_in_changes_between_members_as_percent_of_their_mean_size": 13.6}, "HSE06 against r²SCAN+rVV10": {"on_each_member's_sign": {"agree": 1, "disagree": 0, "too_close_to_tell": 1}, "on_each_pair's_order": {"agree": 1, "disagree": 0}, "mean_difference": 0.005, "mean_absolute_difference_as_percent_of_the_mean_size": 3.3, "mean_absolute_difference_in_changes_between_members_as_percent_of_their_mean_size": 4.5}}}]}